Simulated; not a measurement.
{"material": "amorphous Hf₈₂Ta₁₈ oxide", "family": "optical oxide films and glasses", "design": {"base": "Hf", "second": "Ta", "second_percent": 18, "third": null, "third_percent": 0, "fourth": null, "fourth_percent": 0}, "nominal_atomic_percent": {"Hf": 26.54, "O": 67.64, "Ta": 5.83}, "method": "One cell of this glass, which learned potentials quenched from the melt and DFT then relaxed. One cell's values scatter about the glass's. Springs kept the hot anions from pairing. So fast a quench leaves more disorder than a real glass has, and the composition may really crystallise or unmix. VASP then calculated the cells in r²SCAN+rVV10 at one k-point, without spin. A learned potential proposes how the ions follow a strain or a field, and directions in which it slides are pinned. That can leave one cell's modulus a fifth too high. The moduli are Voigt's averages, an upper bound. Neighbours are counted within 1.32 times the cation's usual distance to its three nearest anions, and their means are over the cations. The mean bond length averages each kind of bond's median. The formation energy is from the elements' crystals and molecules, with no correction. The electrons' responses are plain r²SCAN's. The spectrum is of independent electrons on a finer mesh, with the empty bands raised by HSE06's shift. Tauc's line is fitted where α is 30,000 to 200,000 per cm, and no gap is given where it ends well below the cells' lowest transitions. The index is at 633 nm, from ε∞ in a finite field, with that spectrum's dispersion.", "check_against_measurements": {"summary": "Against measurements on dense films and bulk glasses of oxides and oxynitrides, this method's mean error, and its root-mean-square error in a change, were: density 1% low and 5% (45 cases); Young's modulus 18% low and 21% (29 cases); index 1% high and 3% (34 cases); dielectric constant κ 3% low and 37% (76 cases); Tauc gap 13% low and 23% (31 cases, and 1 with no value). Over amorphous materials of all sorts, they were 1% high and 2% for 50 bond lengths, and 1% high and 13% for 53 coordination numbers. No formation energy or thermal conductivity was compared.", "properties": {"density": {"bar": "met", "least_change_taken_as_resolved": "12%"}, "Young's modulus": {"bar": "missed, with an error in a change of 21% (23% among films), against a bar of 11% and 64% for predicting no change", "least_change_taken_as_resolved": "26%"}, "refractive index": {"bar": "missed, with an error in a change of 4.1% among films, against a bar of 3.5% and 19% for predicting no change", "least_change_taken_as_resolved": "7%"}, "dielectric constant κ": {"bar": "missed, with an error in a change of 37% (45% among films), against a bar of 15% and 90% for predicting no change", "least_change_taken_as_resolved": "57%"}, "Tauc gap": {"bar": "missed, with an error in a change of 23%, against a bar of 9% and 39% for predicting no change", "least_change_taken_as_resolved": "26%"}, "mean bond length": {"bar": "missed, with an error in a change of 2.7% among films, against a bar of 2% and 22% for predicting no change", "least_change_taken_as_resolved": "4%"}, "mean coordination number": {"bar": "missed, with an error in a change of 13% (15% among films), against a bar of 10% and 69% for predicting no change", "least_change_taken_as_resolved": "17%"}}}, "atoms_in_the_cell": {"Hf": 27, "O": 69, "Ta": 6}, "density_g_per_cm3": 9.249, "youngs_modulus_gpa": 132.859, "mean_coordination": 6.394, "mean_bond_length_angstrom": 2.085, "formation_energy_ev_per_atom": -3.59, "static_dielectric_constant": 19.684, "refractive_index": 2.11, "tauc_gap_ev": 5.102, "bulk_modulus_gpa": 118.227, "shear_modulus_gpa": 50.605, "electronic_dielectric_constant": 4.313, "hse06_gap_between_levels_at_gamma_ev": 4.96, "failures": [], "structure_from_the_learned_potential": {"cubic_cell_side_angstrom": 10.829, "positions_angstrom": {"Hf": [[6.187, 1.418, 5.56], [2.94, 4.488, 0.176], [5.975, 8.936, 10.629], [9.145, 9.971, 9.402], [9.213, 2.601, 8.556], [7.76, 9.164, 4.414], [6.363, 1.239, 8.902], [1.247, 2.124, 5.722], [0.822, 4.673, 7.696], [0.205, 8.081, 7.688], [9.951, 9.183, 1.56], [5.346, 6.541, 2.583], [10.217, 1.591, 2.816], [0.076, 7.897, 4.504], [2.146, 9.227, 10.2], [9.248, 5.909, 2.668], [10.196, 5.512, 10.57], [3.324, 2.122, 3.245], [6.274, 9.049, 7.402], [6.425, 5.668, 9.884], [3.895, 1.19, 0.14], [7.056, 0.519, 1.899], [3.914, 3.656, 8.136], [9.48, 0.316, 6.414], [8.452, 6.376, 7.448], [6.103, 4.669, 5.874], [1.936, 6.845, 2.113]], "O": [[6.095, 7.627, 9.0], [6.52, 4.3, 0.686], [4.224, 5.14, 6.715], [2.56, 6.851, 4.12], [8.253, 2.314, 6.53], [7.397, 2.89, 9.239], [9.887, 7.075, 1.059], [4.45, 1.901, 9.142], [2.305, 0.53, 6.558], [9.494, 4.435, 7.47], [4.909, 5.487, 4.372], [6.008, 9.597, 1.686], [0.018, 9.226, 10.418], [8.418, 5.81, 9.551], [3.529, 9.74, 4.67], [6.114, 2.232, 2.426], [9.015, 7.866, 3.36], [5.981, 8.151, 3.778], [10.016, 1.589, 4.839], [3.666, 5.611, 1.792], [6.902, 9.976, 9.137], [9.041, 4.608, 1.137], [1.206, 5.315, 0.835], [2.259, 3.25, 7.068], [3.858, 8.123, 2.321], [7.386, 7.913, 6.186], [7.572, 10.545, 5.906], [1.493, 1.474, 3.75], [8.51, 2.014, 1.709], [9.772, 9.533, 5.132], [2.343, 4.83, 9.029], [0.229, 6.124, 3.452], [2.018, 0.338, 10.817], [4.647, 4.677, 9.769], [10.098, 7.017, 6.239], [3.662, 2.858, 1.369], [2.287, 2.631, 10.228], [4.415, 1.66, 4.753], [8.115, 5.304, 5.553], [8.254, 9.624, 0.411], [0.15, 6.352, 8.804], [5.548, 2.959, 6.908], [2.103, 8.85, 8.265], [4.16, 9.8, 10.329], [7.176, 5.517, 2.899], [8.72, 10.476, 2.889], [1.33, 8.64, 5.911], [2.616, 3.768, 4.371], [5.604, 0.288, 7.209], [9.001, 8.178, 8.402], [2.277, 7.602, 0.305], [10.742, 1.829, 7.265], [6.044, 7.012, 0.653], [4.428, 8.683, 6.931], [6.672, 5.423, 7.701], [8.406, 0.66, 8.201], [9.962, 1.134, 9.953], [10.683, 3.595, 9.696], [0.171, 3.91, 5.602], [6.969, 3.202, 4.642], [9.227, 3.813, 3.485], [10.524, 10.042, 7.771], [0.463, 2.766, 1.57], [10.797, 0.279, 1.455], [6.272, 10.756, 3.847], [6.022, 0.845, 0.076], [0.797, 8.597, 2.685], [3.877, 0.336, 2.194], [1.729, 5.969, 6.496]], "Ta": [[3.006, 5.408, 5.196], [9.1, 3.656, 5.436], [7.375, 3.63, 2.151], [0.658, 1.791, 0.024], [4.625, 9.607, 3.151], [2.849, 9.608, 6.46]]}}, "structure_relaxed_by_dft": {"cubic_cell_side_angstrom": 10.796, "positions_angstrom": {"Hf": [[6.172, 1.403, 5.538], [2.926, 4.485, 0.17], [5.985, 8.911, 10.6], [9.114, 9.949, 9.375], [9.174, 2.6, 8.536], [7.743, 9.116, 4.401], [6.347, 1.224, 8.869], [1.262, 2.129, 5.696], [0.816, 4.664, 7.679], [0.213, 8.066, 7.666], [9.922, 9.15, 1.565], [5.332, 6.512, 2.566], [10.206, 1.596, 2.808], [0.113, 7.866, 4.501], [2.147, 9.19, 10.189], [9.213, 5.886, 2.674], [10.156, 5.493, 10.553], [3.321, 2.114, 3.214], [6.271, 9.002, 7.37], [6.41, 5.636, 9.855], [3.886, 1.178, 0.126], [7.036, 0.504, 1.894], [3.913, 3.647, 8.106], [9.446, 0.312, 6.39], [8.438, 6.353, 7.425], [6.089, 4.666, 5.841], [1.92, 6.812, 2.11]], "O": [[6.104, 7.598, 8.964], [6.466, 4.308, 0.731], [4.223, 5.141, 6.697], [2.521, 6.853, 4.132], [8.185, 2.295, 6.487], [7.351, 2.901, 9.216], [9.853, 7.059, 1.06], [4.443, 1.89, 9.099], [2.302, 0.556, 6.566], [9.453, 4.405, 7.435], [4.874, 5.472, 4.351], [5.989, 9.556, 1.689], [0.017, 9.189, 10.388], [8.394, 5.786, 9.519], [3.52, 9.72, 4.675], [6.056, 2.203, 2.402], [9.007, 7.841, 3.356], [5.959, 8.118, 3.762], [9.977, 1.603, 4.827], [3.649, 5.586, 1.792], [6.897, 9.945, 9.093], [8.993, 4.594, 1.136], [1.188, 5.293, 0.835], [2.265, 3.268, 7.028], [3.829, 8.086, 2.318], [7.366, 7.857, 6.146], [7.542, 10.478, 5.916], [1.484, 1.46, 3.734], [8.474, 2.013, 1.726], [9.758, 9.499, 5.129], [2.333, 4.831, 9.001], [0.24, 6.096, 3.43], [2.011, 0.335, 0.003], [4.634, 4.66, 9.734], [10.075, 6.99, 6.209], [3.632, 2.85, 1.35], [2.292, 2.62, 10.163], [4.402, 1.665, 4.736], [8.096, 5.285, 5.529], [8.211, 9.598, 0.417], [0.104, 6.333, 8.766], [5.536, 2.95, 6.864], [2.097, 8.832, 8.254], [4.154, 9.772, 10.294], [7.154, 5.516, 2.916], [8.705, 10.436, 2.892], [1.338, 8.643, 5.904], [2.606, 3.748, 4.352], [5.561, 0.275, 7.176], [8.967, 8.169, 8.358], [2.286, 7.546, 0.293], [10.691, 1.856, 7.23], [6.036, 6.991, 0.649], [4.422, 8.624, 6.916], [6.657, 5.39, 7.675], [8.373, 0.677, 8.172], [9.925, 1.13, 9.91], [10.652, 3.585, 9.667], [0.192, 3.922, 5.581], [6.955, 3.198, 4.567], [9.211, 3.812, 3.47], [10.492, 10.031, 7.754], [0.483, 2.773, 1.565], [10.748, 0.291, 1.429], [6.259, 10.719, 3.846], [6.009, 0.815, 0.067], [0.8, 8.584, 2.668], [3.865, 0.332, 2.178], [1.727, 5.987, 6.506]], "Ta": [[2.984, 5.392, 5.195], [9.09, 3.629, 5.427], [7.334, 3.608, 2.192], [0.659, 1.792, 0.012], [4.603, 9.568, 3.146], [2.861, 9.595, 6.472]]}}, "run_times": ["melt and quench on the learned potential PET-MAD-S 1.6, 6 runs (102 atoms): 4,979 to 10,414 s each on 4 vCPUs (AMD EPYC).", "r²SCAN+rVV10 relaxation in VASP, 6 runs (102 atoms): 305 to 1,358 s each on 16 vCPUs (AMD EPYC, Intel Xeon).", "r²SCAN response to a field in VASP, 4 runs (102 atoms): 1,003 to 1,669 s each on 16 vCPUs (AMD EPYC, Intel Xeon).", "r²SCAN+rVV10 force constants in VASP, 4 runs (102 atoms): 524 to 686 s each on 16 vCPUs (AMD EPYC, Intel Xeon).", "r²SCAN+rVV10 elastic constants in VASP, 6 runs (102 atoms): 824 to 1,293 s each on 16 vCPUs (AMD EPYC, Intel Xeon).", "HSE06 levels in VASP, 4 runs (102 atoms): 230 to 317 s each on 16 vCPUs (AMD EPYC, Intel Xeon).", "r²SCAN optical spectrum in VASP, 4 runs (102 atoms): 534 to 1,131 s each on 16 vCPUs (AMD EPYC, Intel Xeon)."]}